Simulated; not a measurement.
{"material": "amorphous As₂₀Ge₁₆Te₃₅Se₂₉", "family": "selector and phase-change alloys", "design": {"base": "Te", "second": "Se", "second_percent": 29, "third": "Ge", "third_percent": 16, "fourth": "As", "fourth_percent": 20}, "nominal_atomic_percent": {"As": 20.0, "Ge": 16.0, "Se": 29.0, "Te": 35.0}, "method": "One cell of this glass, which learned potentials quenched from the melt and DFT then relaxed. One cell's values scatter about the glass's. The melts were cooled under a load, which was chosen to bring six trial glasses near their measured densities. So fast a quench leaves more disorder than a real glass has, and the composition may really crystallise or unmix. VASP then calculated the cells in r²SCAN+rVV10 at one k-point, without spin. A cell counts as relaxed if no force is over 0.15 eV/Å. A learned potential proposes how the ions follow a strain or a field, and directions in which it slides are pinned. That can leave one cell's modulus a fifth too high. The moduli are Voigt's averages, an upper bound. Neighbours are counted within 0.4 Å of the sum of their covalent radii but not across four-membered rings, and their means are over the atoms. The mean bond length averages each kind of bond's median. The formation energy is from the elements' crystals and molecules, whose runs had their own cutoff and k-meshes, with no correction. The electrons' responses are plain r²SCAN's. The spectrum is of independent electrons on a finer mesh, with the empty bands raised by HSE06's shift. Tauc's line is fitted where α is 100,000 to 400,000 per cm. The index is at 1550 nm, from that spectrum alone. The index leaves out the defects' absorption, below the Tauc gap or under 0.25 eV in r²SCAN. A nearly gapless cell's index can be a fifth from the others'.", "check_against_measurements": {"summary": "Against measurements on chalcogenide films and glasses, this method's mean error, and its root-mean-square error in a change, were: density 3% low and 4% (32 cases, and 1 with no value); Young's modulus 14% low and 20% (32 cases); index 7% high and 11% (18 cases); dielectric constant κ 4% high and 24% (8 cases, and 2 with no value); Tauc gap 22% low and 29% (27 cases). Over amorphous materials of all sorts, they were 1% high and 2% for 50 bond lengths, and 1% high and 13% for 53 coordination numbers. Between like materials the Tauc gap did no better than predicting no change. There were too few cases to judge dielectric constant κ. No formation energy or thermal conductivity was compared.", "properties": {"density": {"bar": "met", "least_change_taken_as_resolved": "10%"}, "Young's modulus": {"bar": "missed, with an error in a change of 20%, against a bar of 13% and 44% for predicting no change", "least_change_taken_as_resolved": "22%"}, "refractive index": {"bar": "missed, with an error in a change of 11%, against a bar of 3.5% and 22% for predicting no change", "least_change_taken_as_resolved": "13%"}, "mean bond length": {"bar": "missed, with an error in a change of 2.7% among films, against a bar of 2% and 22% for predicting no change", "least_change_taken_as_resolved": "4%"}, "mean coordination number": {"bar": "missed, with an error in a change of 13% (15% among films), against a bar of 10% and 69% for predicting no change", "least_change_taken_as_resolved": "17%"}}, "failed": {"Tauc gap, between like materials": "an error in a change of 29%, against a bar of 9% and 24% for predicting no change"}}, "atoms_in_the_cell": {"As": 20, "Ge": 16, "Se": 29, "Te": 35}, "density_g_per_cm3": 4.977, "youngs_modulus_gpa": 22.532, "mean_coordination": 2.52, "mean_bond_length_angstrom": 2.537, "formation_energy_ev_per_atom": -0.014, "bulk_modulus_gpa": 15.147, "shear_modulus_gpa": 8.998, "failures": [], "structure_from_the_learned_potential": {"cubic_cell_side_angstrom": 14.662, "positions_angstrom": {"As": [[4.413, 4.382, 9.673], [10.606, 5.32, 1.188], [2.379, 6.482, 2.393], [1.126, 1.513, 11.078], [6.349, 4.468, 8.158], [0.447, 3.828, 0.042], [2.293, 8.761, 5.256], [13.408, 12.214, 1.763], [5.419, 4.315, 1.577], [13.626, 1.867, 14.503], [2.487, 6.549, 14.585], [0.053, 5.523, 4.834], [5.209, 4.619, 5.96], [0.163, 7.035, 11.961], [3.726, 12.455, 5.13], [6.262, 6.948, 8.281], [1.36, 9.732, 3.193], [8.097, 10.249, 8.977], [9.889, 13.542, 14.298], [0.632, 0.341, 6.359]], "Ge": [[1.763, 6.365, 9.169], [14.13, 4.737, 12.613], [5.923, 1.18, 4.919], [11.146, 11.812, 9.086], [12.878, 2.626, 5.524], [3.187, 8.771, 11.019], [5.366, 13.521, 13.504], [6.402, 0.146, 1.47], [9.499, 2.273, 0.787], [11.568, 10.318, 12.804], [0.06, 13.198, 9.385], [13.92, 0.709, 2.024], [9.716, 2.222, 7.702], [9.843, 4.527, 9.753], [8.965, 12.581, 12.193], [6.054, 11.723, 5.848]], "Se": [[10.217, 13.544, 10.386], [12.454, 5.001, 5.458], [14.136, 6.777, 9.635], [10.901, 2.385, 9.795], [14.52, 2.287, 3.749], [5.982, 6.917, 5.867], [0.84, 13.622, 1.869], [8.498, 0.819, 2.386], [10.058, 1.113, 13.439], [4.365, 1.373, 6.721], [5.599, 1.178, 14.151], [2.429, 1.582, 5.298], [12.01, 14.027, 2.584], [9.512, 4.614, 7.38], [4.647, 0.488, 3.02], [9.166, 10.257, 12.651], [14.64, 3.537, 10.609], [13.887, 0.051, 11.028], [6.497, 12.541, 0.708], [8.5, 4.4, 0.404], [9.66, 11.137, 7.358], [3.102, 8.18, 8.569], [1.915, 14.221, 8.257], [11.444, 3.125, 1.9], [14.133, 2.159, 7.467], [0.828, 11.164, 10.399], [2.405, 6.138, 11.499], [10.971, 6.255, 10.95], [5.897, 10.777, 8.046]], "Te": [[2.338, 10.971, 6.746], [11.536, 4.534, 12.806], [12.945, 12.842, 7.546], [10.726, 1.175, 5.524], [5.712, 6.719, 2.634], [6.561, 13.045, 11.246], [7.178, 3.424, 4.589], [14.653, 7.804, 6.178], [5.764, 9.338, 13.847], [12.375, 9.894, 10.352], [12.12, 9.136, 3.973], [2.874, 12.854, 13.115], [2.432, 4.192, 7.951], [12.286, 12.769, 13.53], [3.505, 11.16, 2.834], [3.348, 11.834, 10.541], [8.114, 7.709, 1.691], [1.521, 1.574, 13.74], [3.106, 9.132, 14.428], [3.124, 3.985, 2.79], [7.466, 0.933, 8.219], [14.394, 6.208, 2.297], [4.475, 1.861, 10.565], [7.415, 9.997, 4.475], [7.669, 4.675, 11.224], [4.528, 5.076, 13.88], [7.251, 1.942, 11.022], [14.044, 11.211, 4.275], [10.797, 10.211, 1.772], [8.931, 11.93, 3.179], [8.77, 7.75, 8.319], [5.846, 8.373, 11.213], [12.559, 8.565, 14.353], [9.824, 6.472, 3.53], [7.621, 13.954, 5.649]]}}, "structure_relaxed_by_dft": {"cubic_cell_side_angstrom": 14.646, "positions_angstrom": {"As": [[4.536, 4.577, 9.639], [10.522, 5.309, 1.168], [2.403, 6.452, 2.32], [1.225, 1.317, 11.131], [6.511, 4.615, 8.151], [0.483, 3.693, 0.098], [2.312, 8.654, 5.1], [13.277, 12.042, 1.726], [5.431, 4.21, 1.482], [13.536, 1.826, 14.532], [2.469, 6.512, 14.488], [0.098, 5.408, 4.768], [5.293, 4.626, 5.953], [0.135, 6.912, 11.938], [3.65, 12.376, 5.087], [6.196, 7.139, 8.223], [1.307, 9.642, 3.062], [7.922, 10.398, 8.956], [9.809, 13.439, 14.292], [0.686, 0.347, 6.276]], "Ge": [[1.741, 6.329, 9.062], [14.189, 4.587, 12.608], [6.093, 1.045, 5.142], [11.071, 11.862, 8.992], [12.819, 2.588, 5.516], [3.125, 8.786, 10.933], [5.348, 13.324, 13.557], [6.443, 14.59, 1.603], [9.446, 2.177, 0.838], [11.613, 10.28, 12.713], [0.045, 13.165, 9.256], [13.835, 0.596, 2.043], [9.712, 2.568, 7.67], [9.975, 4.797, 9.732], [8.935, 12.525, 12.153], [6.048, 11.655, 5.698]], "Se": [[10.192, 13.562, 10.383], [12.492, 4.982, 5.488], [14.088, 6.643, 9.586], [11.029, 2.663, 9.707], [14.446, 2.173, 3.746], [6.038, 6.946, 5.817], [0.78, 13.518, 1.843], [8.515, 0.74, 2.484], [9.876, 1.039, 13.442], [4.385, 1.526, 6.781], [5.359, 0.954, 14.385], [2.5, 1.628, 5.297], [11.938, 13.891, 2.587], [9.671, 4.987, 7.338], [4.792, 0.186, 3.274], [9.2, 10.187, 12.534], [0.224, 3.408, 10.654], [13.843, 0.021, 10.889], [6.608, 12.352, 0.731], [8.44, 4.273, 0.349], [9.548, 11.184, 7.3], [3.104, 8.145, 8.49], [1.95, 14.155, 8.185], [11.407, 3.081, 1.869], [14.174, 2.152, 7.412], [0.84, 11.131, 10.269], [2.414, 6.16, 11.405], [11.163, 6.398, 11.149], [5.753, 10.553, 7.844]], "Te": [[2.228, 10.822, 6.639], [11.581, 4.486, 12.792], [12.85, 12.91, 7.444], [10.611, 1.236, 5.593], [5.742, 6.602, 2.534], [6.578, 13.178, 11.272], [7.201, 3.348, 4.551], [0.087, 7.652, 6.154], [5.738, 9.349, 13.792], [12.364, 9.948, 10.217], [12.08, 9.065, 3.936], [2.842, 12.722, 13.051], [2.588, 4.161, 7.923], [12.252, 12.722, 13.553], [3.486, 11.056, 2.798], [3.334, 11.878, 10.415], [8.072, 7.595, 1.415], [1.458, 1.377, 13.798], [3.079, 9.094, 14.357], [3.153, 3.962, 2.775], [7.435, 1.643, 8.346], [14.386, 6.195, 2.266], [4.612, 2.15, 10.71], [7.298, 9.823, 4.28], [7.713, 5.237, 11.1], [4.497, 5.007, 13.787], [6.955, 2.828, 12.133], [14.04, 11.091, 4.264], [10.737, 10.277, 1.806], [8.888, 11.885, 3.345], [8.712, 7.917, 8.461], [5.811, 8.471, 11.132], [12.643, 8.622, 14.31], [9.692, 6.503, 3.422], [7.532, 13.837, 6.298]]}}, "run_times": ["melt and quench on a learned NEP in LAMMPS, and an anneal on PET-MAD-S 1.6, 6 runs (100 atoms): 865 to 909 s each on 4 vCPUs (AMD EPYC).", "r²SCAN+rVV10 relaxation in VASP, 6 runs (100 atoms): 385 to 2,395 s each on 16 vCPUs (AMD EPYC, Intel Xeon).", "r²SCAN response to a field in VASP, 4 runs (100 atoms): 1,505 to 2,871 s each on 16 vCPUs (AMD EPYC, Intel Xeon).", "r²SCAN+rVV10 force constants in VASP, 4 runs (100 atoms): 593 to 623 s each on 16 vCPUs (AMD EPYC, Intel Xeon).", "r²SCAN+rVV10 elastic constants in VASP, 6 runs (100 atoms): 704 to 1,645 s each on 16 vCPUs (AMD EPYC, Intel Xeon).", "HSE06 levels in VASP, 4 runs (100 atoms): 209 to 255 s each on 16 vCPUs (AMD EPYC, Intel Xeon).", "r²SCAN optical spectrum in VASP, 4 runs (100 atoms): 601 to 1,077 s each on 16 vCPUs (AMD EPYC)."]}